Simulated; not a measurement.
{"formula": "Ti2CoNiIr2Al2", "space_group": "P-4m2", "property": "Mössbauer parameters", "of": {"nucleus": "193Ir"}, "method": {"name": "r²SCAN", "program": "dft", "known_error": "These runs use the DFT code's usual PAW data, as the ground state did."}, "notes": ["The hyperfine field rests on the calculated magnetic order, leaves out its orbital and dipolar parts, which can be as large, and isn't given as a value. It has hardly been tested at this nucleus, and may be several times off.", "Spin–orbit coupling is left out, which can move the gradients at and beside Ir. In our tests it moved some heavy elements' by next to nothing, and Bi's in Bi₂Se₃ by over half.", "The gradients are those of the magnetic state, whose order, uneven filling of the orbitals or slight distortion can give a site a gradient or an asymmetry that the structure's symmetry forbids.", "The remaining notes are on the crystal's structure and ground state.", "r²SCAN can give a metal moments that are too large, or that the real one lacks, and can choose the wrong order."], "caution": "Some of these results are doubtful; see the notes after them.", "structure": {"cell": {"a": 4.24, "c": 6.002}, "sites": [["Ti", "2g", 0, 0.5, 0.2487], ["Co", "1a", 0, 0, 0], ["Ni", "1c", 0.5, 0.5, 0.5], ["Ir", "1b", 0.5, 0.5, 0], ["Ir", "1d", 0, 0, 0.5], ["Al", "2g", 0, 0.5, 0.7502]], "relaxed_in": "r²SCAN", "starting_structure": "a calculated one from the Open Quantum Materials Database"}, "values": {"sites": {"Ir1": {"isomer_shift_mm_per_s": 1.41, "quadrupole_splitting_mm_per_s": 1.27, "Vzz_1e21_V_per_m2": 8.22, "asymmetry": 0, "Vzz_axis": "along c", "contact_hyperfine_field_T": null}, "Ir2": {"isomer_shift_mm_per_s": 1.39, "quadrupole_splitting_mm_per_s": -1.21, "Vzz_1e21_V_per_m2": -7.86, "asymmetry": 0, "Vzz_axis": "along c", "contact_hyperfine_field_T": null}}, "mean_isomer_shift_mm_per_s": 1.4}, "ground_state": {"method": "r²SCAN", "program": "dft", "energy_above_hull_meV_per_atom": 0, "magnetic_order": "antiferromagnetic"}, "notes_on_the_results": {"notes": ["The parameters are for atoms at rest. Velocities are for the γ ray of 73 keV. The splitting has the sign of eQVzz, for the ground level's tabulated quadrupole moment Q of +751 mb (Stone, IAEA, INDC(NDS)-0833, 2021). A site's number counts its element's sites in the structure's order.", "At Ir1, a coarser mesh of k-points changes the quadrupole splitting by 0.07 mm/s.", "At Ir1 the calculation gives a contact hyperfine field of zero.", "At Ir2 the calculation gives a contact hyperfine field of size 31.4 T.", "By Löwdin's projections in the DFT code, Ir1's d orbitals hold 8.08 electrons, and dxy + dx²−y² − (dxz + dyz)/2 − dz² is −0.01, with z along the axis of Vzz; Ir2's d orbitals hold 8.11 electrons, and dxy + dx²−y² − (dxz + dyz)/2 − dz² is +0.01, with z along the axis of Vzz. These counts move charge from anions to cations, so they compare only between sites with like neighbours, and to about 0.03 electron. A positive imbalance makes Vzz more positive, but uneven p orbitals, which aren't counted, often outweigh it.", "The isomer shift is against Ir metal, from the density at the nucleus by a straight line that is fitted to the measured shifts of 7 sites. So few sites make the known error itself unsure, and five of them are complex ions, which we calculated in salts of our own choice."]}, "run_times": {"this_property": ["r²SCAN single point with electric field gradients (16 atoms, 864 k-points, spin-polarised): 2.5 min on 16 vCPUs (Intel Xeon).", "r²SCAN single point with electric field gradients on a coarser k-mesh as a check (16 atoms, 392 k-points, spin-polarised): 1.7 min on 4 vCPUs (Intel Xeon).", "r²SCAN single point (16 atoms, 392 k-points, spin-polarised): 58 s on 16 vCPUs (AMD EPYC).", "Together these used 62 vCPU-minutes."]}}